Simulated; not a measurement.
{"formula": "Ga7AlAs8", "space_group": "F-43m", "property": "refractive index and optical absorption", "method": {"name": "r²SCAN by independent particles, moved to HSE06's gap, without excitons, local fields, phonons or spin–orbit coupling", "program": "dft", "known_error": "In our tests on 54 crystals with direct gaps over 1.2 eV, it missed the refractive index measured below the gap by 3% on average, while Abbe numbers were about a quarter too high, and absorption near the edge was often only half the measured."}, "notes": ["The onsets share the error of HSE06's gap. In our tests on 150 semiconductors to which it gave 1 to 4 eV, HSE06 missed the measured gap by 0.3 eV on average, and was up to about 1 eV too narrow in ionic ones."], "caution": "Some of these results are doubtful; see the notes after them.", "structure": {"cell": {"a": 11.337}, "sites": [["Ga", "4a", 0, 0, 0], ["Ga", "24g", 0.0002, 0.25, 0.25], ["Al", "4b", 0.5, 0.5, 0.5], ["As", "16e", 0.3751, 0.3751, 0.3751], ["As", "16e", 0.875, 0.875, 0.875]], "relaxed_in": "r²SCAN", "starting_structure": "an ordered model of a disordered alloy, made by putting other elements into a structure from the Materials Project or the Crystallography Open Database and relaxing it with the learned potential PET-OMat"}, "values": {"refractive_index_at_long_wavelengths": 3.21, "electronic_permittivity": 10.3, "refractive_index_at_589_nm": 3.66, "abbe_number": null, "onset_of_direct_absorption_at_1_per_μm_eV": 1.51, "onset_above_band_gap_eV": 0.04, "onset_of_direct_absorption_at_10_per_μm_eV": 2.73, "direct_absorption_at_589_nm_per_μm": 3.7, "efficiency_of_an_ideal_solar_cell_0.5_μm_thick_by_direct_absorption_percent": 29.5}, "ground_state": {"method": "r²SCAN", "program": "dft", "energy_above_hull_meV_per_atom": 1, "magnetic_order": "none"}, "notes_on_the_results": {"notes": ["Every transition is moved up by 0.39 eV, which makes the least direct gap 1.46 eV, as in HSE06. That is also its band gap.", "The transition across r²SCAN's least direct gap, at Γ, is allowed: its Kane energy 2|p|²/m is 16.91 eV, as a mean over polarisations. That is summed over the 3 transitions within about 0.03 eV of the lowest.", "Up to 8 eV, the mean ε₂, smoothed, has peaks of 13 at 3.1 eV, 31 at 4.9 eV and 11 at 6.4 eV.", "Light of 589 nm lies above the direct gap, so the index there is the real part of a complex one, which we haven't tested and which can change fast with the wavelength. The index rises by 0.3583 from 656 to 486 nm, for an Abbe number of 7.4, which doesn't count, since the crystal absorbs at or near those wavelengths.", "Sunlight (AM1.5G) offers 30.3 mA/cm² above the band gap of 1.46 eV, of which a film 500 nm thick on a mirror, with no reflection at its front, absorbs 27.5. With only the radiative loss of a perfect absorber with that gap, a film's efficiency would be 29.5%.", "Spin–orbit coupling, which is left out, narrows the band gap by 0.11 eV, and may move the onsets by as much.", "The remaining notes are on the crystal's structure and ground state.", "At its size, the gap in r²SCAN is typically 20 to 40% too narrow, by our tests, and can be under half the real one."]}, "run_times": {"this_property": ["HSE06 single point (16 atoms, 4×4×4 k-mesh): 37 s on 16 vCPUs (AMD EPYC).", "r²SCAN single point with independent-particle optics, 2 runs (16 atoms, 4×4×4 k-mesh): 18 s (1 k-point for the optics, 24 empty bands) and 3.6 min (68 empty bands) on 4 vCPUs (AMD EPYC).", "Together these used 25 vCPU-minutes."]}}